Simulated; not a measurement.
{"formula": "La2SnSe4", "space_group": "C2/m", "property": "large polarons", "method": {"name": "r²SCAN+rVV10, by Fröhlich's model and Feynman's solution of it, from the band masses, the Born charges and the vibrations at Γ, with the response to a field in r²SCAN", "program": "dft", "known_error": "In our tests on six simple semiconductors and halides, the electrons' coupling lay within 20% of the value that follows from measurements in five (listed by Devreese, arXiv:cond-mat/0004497) and was half of it in CuCl (whose measured phonon we took from memory), and holes, edges of d or f bands and compounds of Pb, Bi or Po weren't tested."}, "notes": ["Spin–orbit coupling is left out. Where an edge is made of the levels of Sn or Se, other than s levels, it can change that carrier's mass severalfold, and the other values change with the mass.", "Masses are in electron masses, at the polar phonons' energy from each band edge, and α is the Fröhlich coupling. The model leaves out short-range forces, which can trap a carrier whatever its α.", "Here k is in the reciprocal vectors of the cell that is given.", "The remaining notes are on the crystal's structure and ground state.", "The gap in r²SCAN+rVV10 is typically 20 to 30% too narrow, by our tests."], "caution": "Some of these results are doubtful; see the notes after them.", "values": {"electron_frohlich_coupling": null, "electron_polaron_binding_meV": null, "electron_polaron_mass_m_e": null, "hole_frohlich_coupling": null, "hole_polaron_binding_meV": null, "hole_polaron_mass_m_e": null, "mean_longitudinal_polar_phonon_meV": null}, "structure": {"cell": {"a": 15.11, "b": 4.352, "c": 7.679, "beta": 117.2}, "sites": [["La", "4i", 0.2826, 0, 0.2888], ["Sn", "2a", 0, 0, 0], ["Se", "4i", 0.1224, 0, 0.4307], ["Se", "4i", 0.3574, 0, 0.99]], "relaxed_in": "r²SCAN+rVV10", "starting_structure": "a calculated one from the Alexandria database"}, "ground_state": {"method": "r²SCAN+rVV10", "program": "dft", "energy_above_hull_meV_per_atom": 146, "magnetic_order": "none"}, "notes_on_the_results": {"notes": ["A polar vibration is so soft that the coupling depends on small errors in the forces. The lowest polar one lies at 21 cm⁻¹, and its kinetic energy is 83% Sn. Adding (2.5 meV)² to the square of each vibration's energy changes the coupling by more than our limit of 8%.", "ε∞ is 8.25 and ε₀ is 60.0, and 1/ε∞ − 1/ε₀, as a mean over directions, is 0.0999. The longitudinal polar modes that screen most lie between 5 and 26 meV. One mean stands for them only roughly. Of all this, only ε∞ counts as a value.", "Electrons, at the zone-boundary point k = (1, 0, −0.5): the conductivity mass is 0.57, and α uses ⟨√m⟩² = 0.76. Summed over the polar modes, α is 2.53, and with a mean phonon of 17 meV the length √(ħ/2mω) is 16.9 Å. The polaron is bound by 45.7 meV, and its mass is 1.3. With the band's anisotropy, the coupling is taken to add to the polaron's mass as α = 3.69 would in a round band. By direction and band, the masses run from about 0.30 to 9.3 or more, so one mass stands for them only roughly. None of these numbers for the electrons counts as a value, since they rest on that soft vibration.", "Holes, at the zone-boundary point k = (1, 0, 0): the conductivity mass is 0.83, and α uses ⟨√m⟩² = 0.91. Summed over the polar modes, α is 2.87, and with a mean phonon of 17 meV the length √(ħ/2mω) is 15.6 Å. The polaron is bound by 51.3 meV, and its mass is 1.6. With the band's anisotropy, the coupling is taken to add to the polaron's mass as α = 3.20 would in a round band. By direction and band, the masses run from about 0.47 to 2.0 or more, so one mass stands for them only roughly. None of these numbers for the holes counts as a value, since they rest on that soft vibration, and since in r²SCAN+rVV10 another valley at a point near k = (0.01, 0.32, −0.01), or a flat stretch of the band, lies within 0.05 eV of their edge, and the model leaves that out.", "With so narrow a calculated gap, ε∞ and a light band's mass can be far off, and the polarons' values with them.", "The remaining notes are on the crystal's structure and ground state.", "Another structure of this formula, one built by analogy in space group I-42d, lies 106 meV per atom below the crystal."]}, "run_times": {"this_property": ["r²SCAN+rVV10 finite-difference Γ-point phonons with their ground state (7 atoms, 72 k-points): 70 s on 16 vCPUs (Intel Xeon).", "r²SCAN DFPT permittivity and Born charges with their ground state (7 atoms, 72 k-points, further k-points of its own for the field's response): 40 s on 16 vCPUs (Intel Xeon).", "r²SCAN+rVV10 single point with band energies, 2 runs (7 atoms, 48 k-points, bands at 105 k-points): 8 to 13 s each on 16 vCPUs (Intel Xeon).", "r²SCAN+rVV10 single point with band energies, 3 runs (7 atoms, 48 k-points, bands at 15 k-points): 9 to 10 s each on 4 vCPUs (Intel Xeon), summing to 28 s.", "Together these used 37 vCPU-minutes."]}}